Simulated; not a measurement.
{"material": "amorphous SiO₂/largely crystalline HfO₂ with an oxide layer of 75% Lu and 25% La", "family": "dipole layers between amorphous silica and largely crystalline hafnia", "design": {"dopant": "La", "codopant": "Lu", "share": 75}, "added_cations_1e14_per_cm2": {"La": 1.81, "Lu": 5.44}, "method": "Learned potentials made this structure. NEP89 quenched the two films, and PET-MAD relaxed them, and then, with every mass set to 25 u, melted the middle of the stack at 5000 K, held it at 3200 K for 4.5 ps, cooled it to 1400 K in 9 ps and then to 100 K, and relaxed it. r²SCAN at 500 eV (PAW, Γ point, dipole correction) then relaxed it for up to 12 steps, towards 0.12 eV/Å. Atoms tagged 0 stayed where the potentials put them, and those tagged 2 moved as one body. The undoped stacks' and crystalline oxides' values were calculated beforehand in the DFT code, with the same PAW files. A threshold shift is the vacuum step of a blank, which is the same stack with a layer of HfO₂, less this stack's.", "check_against_measurements": "This method missed its check: for six elements, differences between mean shifts were 0.32 V off, where 0.25 was allowed and predicting no change gives 0.44. That supports a large change's direction, and not its size. The other quantities are unchecked. No measured shift was compared for Lu.", "limits": "There is no silicon channel, gate metal or fixed charge, and the layer was put at the interface by hand. The potentials have no explicit long-range electrostatics. PET-MAD's energies favour large dipoles more than r²SCAN's do, so it probably exaggerates differences between layers. The slab's free faces can set its gap. The melt's height is fixed by an assumed volume for each oxide, which the added thickness mostly repeats.", "note": "This is one small glass. Its step scatters from glass to glass by 0.6 to 1.2 V, depending on the layer, so only the mean of many is a prediction. A state's shares are as the DFT code divides it among the atoms, and another division would give other shares.", "zero_of_the_shifts": "The blank only adds HfO₂ to HfO₂, which should shift nothing, yet its vacuum step lies 0.26 ± 0.05 V from that of the stack with no layer, for an unknown cause. So the zero of these shifts is unsure by about that much, and those from the blank were mostly more negative than the measured ones.", "threshold_shift_of_all_cells_V": {"mean": -0.294, "standard_error": 0.073, "cells": 128, "mean_from_the_stack_with_no_layer": -0.029}, "r2SCAN": {"vacuum_step_hafnia_less_silica_eV": -1.754, "slab_gap_eV": 4.086, "highest_filled_state_shares": {"O": 0.78, "Si": 0.02, "Hf": 0.02, "Lu": 0.18, "La": 0.0}, "lowest_empty_state_shares": {"O": 0.41, "Si": 0.0, "Hf": 0.55, "Lu": 0.01, "La": 0.02}, "threshold_shift_V": -0.071, "largest_force_left_eV_per_angstrom": 0.102, "dopants": {"La": {"effective_coordination_number": 4.76, "oxygen_bond_angstrom": 2.408, "share_of_its_oxygens_on_Si": 0.22, "share_of_its_oxygens_on_Hf": 0.67}, "Lu": {"effective_coordination_number": 4.82, "oxygen_bond_angstrom": 2.178, "share_of_its_oxygens_on_Si": 0.52, "share_of_its_oxygens_on_Hf": 0.56}}, "Si_O_Si_bridges": 40, "oxygens_on_one_Si": 16, "O_O_bonds": 0}, "structure_from_the_learned_potentials": {"cell_angstrom": [10.5, 10.5, 29.0], "elements": "O Si O O O O O O Si Si O O O Si O O O Si O O Si O O O Si Si O Si Si Si Si O O O O O O Si Si O Si O Si O O O O O Si Si O O O Si O O O Si O O Si O Si O O Si Si O O O O O Hf O O O Hf O O O O O O O O O Hf O Hf O O O O O O O Hf O O O O O Hf O Hf O O O Hf O Hf Hf Hf O O O Hf O Hf Hf O O O Hf Hf O Hf O Hf O O Hf O O O Hf O Hf Hf Hf O Hf O O O O O Lu O Lu O O O Lu La Lu O O La Lu O Lu O O", "tags": "11000011000111110101000110110001100010001001010111000100100101010110100021211122221122221212212211122111121222221212111121122122212211111212211111111111111111111111", "positions_angstrom": [[0.301, 0.632, 13.055], [0.744, 1.17, 9.242], [7.84, 9.416, 5.642], [8.157, 5.403, 7.431], [1.144, 0.239, 5.889], [3.814, 4.537, 5.629], [4.989, 6.011, 13.895], [4.561, 10.077, 9.853], [5.002, 1.686, 6.164], [2.759, 5.348, 6.592], [5.724, 2.92, 5.418], [8.628, 4.097, 18.166], [6.752, 8.66, 10.036], [9.913, 3.325, 11.033], [4.326, 4.782, 11.626], [5.227, 7.33, 11.788], [7.448, 3.324, 8.94], [9.115, 8.31, 11.604], [1.737, 1.59, 8.011], [1.463, 0.195, 10.256], [8.158, 5.497, 5.804], [0.932, 2.723, 5.691], [3.029, 6.828, 6.01], [9.275, 4.499, 10.039], [6.441, 7.242, 10.719], [9.995, 9.21, 8.694], [9.771, 8.552, 10.151], [9.184, 0.809, 12.742], [6.322, 9.556, 6.208], [4.019, 7.942, 6.626], [8.679, 4.283, 8.481], [5.86, 6.032, 9.716], [2.378, 10.446, 15.015], [1.177, 5.092, 6.491], [6.14, 9.698, 7.826], [0.122, 8.522, 5.646], [6.822, 1.822, 17.988], [4.744, 5.787, 8.488], [5.435, 4.437, 5.873], [9.903, 0.354, 8.744], [4.212, 6.207, 12.391], [5.652, 0.36, 5.548], [0.051, 3.935, 6.268], [5.392, 3.027, 13.223], [9.838, 3.474, 7.663], [5.246, 2.722, 10.357], [8.956, 8.503, 7.682], [8.454, 0.941, 14.192], [6.468, 0.272, 17.667], [6.238, 2.246, 9.121], [4.578, 7.365, 8.062], [5.369, 8.294, 5.794], [9.338, 4.465, 5.315], [5.621, 7.193, 14.917], [8.583, 6.984, 5.404], [2.973, 9.179, 6.535], [0.417, 2.53, 10.061], [1.333, 9.26, 6.492], [5.412, 1.902, 7.709], [8.99, 2.122, 11.766], [9.041, 8.372, 6.06], [4.619, 8.431, 14.964], [1.845, 1.586, 6.391], [6.874, 0.841, 9.648], [5.596, 4.886, 7.435], [4.617, 3.191, 11.823], [6.048, 9.952, 9.38], [3.397, 1.702, 5.981], [7.148, 7.61, 14.763], [3.217, 5.222, 8.174], [0.969, 8.95, 8.049], [6.674, 5.241, 5.174], [6.454, 7.755, 23.4], [10.006, 0.963, 17.732], [10.41, 6.017, 23.773], [4.27, 8.131, 17.906], [2.746, 1.06, 19.585], [9.001, 2.418, 20.183], [2.352, 9.513, 23.82], [5.157, 9.504, 23.769], [2.671, 4.257, 21.996], [10.451, 4.268, 21.81], [3.752, 6.633, 19.768], [7.074, 7.256, 19.034], [2.353, 6.007, 23.814], [7.926, 0.758, 22.009], [6.452, 0.756, 23.396], [7.598, 9.509, 23.826], [10.125, 4.045, 19.54], [10.457, 0.76, 21.813], [0.894, 4.111, 18.101], [10.403, 2.52, 23.764], [2.676, 0.758, 22.005], [7.682, 10.296, 16.713], [5.207, 7.75, 21.811], [7.929, 7.762, 22.015], [1.265, 9.225, 13.635], [0.838, 2.359, 15.594], [8.63, 9.788, 12.261], [5.2, 4.254, 21.803], [2.346, 2.512, 23.815], [4.064, 2.415, 20.148], [1.018, 0.519, 16.48], [9.07, 9.491, 20.116], [1.689, 4.288, 16.302], [10.459, 7.774, 21.82], [1.559, 7.599, 14.745], [7.923, 4.264, 22.003], [3.791, 6.007, 22.286], [7.594, 2.509, 23.815], [9.041, 6.012, 22.299], [1.203, 4.261, 23.393], [5.457, 8.237, 19.645], [5.206, 0.751, 21.808], [2.279, 6.257, 17.128], [5.156, 6.0, 23.765], [3.713, 9.534, 16.292], [3.756, 9.52, 20.141], [4.155, 5.83, 17.815], [0.58, 7.358, 16.546], [5.152, 2.508, 23.762], [0.229, 5.549, 15.58], [5.491, 6.274, 16.292], [1.209, 7.762, 23.403], [1.203, 0.761, 23.398], [3.724, 4.138, 16.694], [3.792, 9.508, 22.292], [7.599, 6.006, 23.824], [9.036, 2.513, 22.29], [9.255, 5.848, 20.171], [10.408, 9.52, 23.784], [3.787, 2.508, 22.285], [2.288, 4.28, 14.275], [5.791, 4.885, 18.528], [9.084, 7.286, 17.254], [9.115, 7.637, 19.293], [1.122, 2.15, 19.838], [6.449, 4.257, 23.391], [10.154, 0.691, 19.708], [9.045, 9.513, 22.304], [2.677, 7.76, 22.008], [2.347, 8.254, 19.126], [10.273, 7.861, 12.687], [10.372, 9.404, 15.564], [6.263, 9.929, 19.028], [7.114, 4.102, 15.778], [2.644, 0.886, 17.607], [3.232, 0.273, 11.156], [0.585, 7.401, 18.809], [7.469, 5.665, 17.277], [2.69, 6.581, 12.457], [0.248, 3.98, 12.292], [2.785, 9.419, 12.573], [1.533, 2.546, 13.363], [8.493, 2.397, 16.359], [5.176, 4.102, 15.016], [5.136, 0.252, 16.751], [7.918, 7.151, 11.51], [6.349, 3.15, 19.809], [1.006, 5.905, 13.435], [1.912, 8.956, 17.221], [8.312, 9.38, 15.015], [3.22, 2.303, 12.008], [1.313, 9.968, 19.677]]}, "structure_after_r2SCAN": {"cell_angstrom": [10.5, 10.5, 29.0], "elements": "O Si O O O O O O Si Si O O O Si O O O Si O O Si O O O Si Si O Si Si Si Si O O O O O O Si Si O Si O Si O O O O O Si Si O O O Si O O O Si O O Si O Si O O Si Si O O O O O Hf O O O Hf O O O O O O O O O Hf O Hf O O O O O O O Hf O O O O O Hf O Hf O O O Hf O Hf Hf Hf O O O Hf O Hf Hf O O O Hf Hf O Hf O Hf O O Hf O O O Hf O Hf Hf Hf O Hf O O O O O Lu O Lu O O O Lu La Lu O O La Lu O Lu O O", "tags": "11000011000111110101000110110001100010001001010111000100100101010110100021211122221122221212212211122111121222221212111121122122212211111212211111111111111111111111", "positions_angstrom": [[0.05, 0.729, 12.889], [0.726, 1.19, 9.234], [7.84, 9.416, 5.642], [8.157, 5.403, 7.431], [1.144, 0.239, 5.889], [3.814, 4.537, 5.629], [4.584, 6.18, 13.653], [4.478, 10.08, 9.758], [5.002, 1.686, 6.164], [2.759, 5.348, 6.592], [5.724, 2.92, 5.418], [8.243, 4.358, 17.774], [6.694, 8.706, 10.039], [9.796, 3.334, 10.98], [4.09, 4.865, 11.396], [4.967, 7.427, 11.558], [7.448, 3.324, 8.94], [8.913, 8.331, 11.526], [1.737, 1.59, 8.011], [1.433, 0.215, 10.255], [8.158, 5.497, 5.804], [0.932, 2.723, 5.691], [3.029, 6.828, 6.01], [9.25, 4.561, 10.013], [6.311, 7.274, 10.658], [9.995, 9.21, 8.694], [9.688, 8.548, 10.13], [8.939, 0.869, 12.593], [6.322, 9.556, 6.208], [4.019, 7.942, 6.626], [8.679, 4.283, 8.481], [5.87, 6.008, 9.692], [2.005, 10.706, 14.732], [1.177, 5.092, 6.491], [6.14, 9.698, 7.826], [0.122, 8.522, 5.646], [6.404, 2.062, 17.61], [4.744, 5.787, 8.488], [5.435, 4.437, 5.873], [9.903, 0.354, 8.744], [3.914, 6.311, 12.112], [5.652, 0.36, 5.548], [0.051, 3.935, 6.268], [5.16, 3.189, 13.1], [9.838, 3.474, 7.663], [5.17, 2.793, 10.285], [8.956, 8.503, 7.682], [8.166, 1.008, 14.016], [6.021, 0.509, 17.345], [6.21, 2.276, 9.112], [4.578, 7.365, 8.062], [5.369, 8.294, 5.794], [9.338, 4.465, 5.315], [5.203, 7.347, 14.678], [8.583, 6.984, 5.404], [2.973, 9.179, 6.535], [0.34, 2.536, 10.054], [1.333, 9.26, 6.492], [5.412, 1.902, 7.709], [8.762, 2.177, 11.609], [9.041, 8.372, 6.06], [4.303, 8.66, 14.694], [1.845, 1.586, 6.391], [6.8, 0.868, 9.684], [5.596, 4.886, 7.435], [4.432, 3.294, 11.676], [5.988, 9.987, 9.36], [3.397, 1.702, 5.981], [6.767, 7.651, 14.597], [3.217, 5.222, 8.174], [0.969, 8.95, 8.049], [6.674, 5.241, 5.174], [5.94, 8.023, 23.059], [9.545, 1.179, 17.381], [9.897, 6.284, 23.432], [3.842, 8.353, 17.637], [2.254, 1.287, 19.288], [8.487, 2.674, 19.842], [1.839, 9.78, 23.479], [4.644, 9.772, 23.428], [2.157, 4.525, 21.655], [9.938, 4.536, 21.469], [3.273, 6.872, 19.531], [6.622, 7.602, 18.648], [1.839, 6.274, 23.473], [7.413, 1.026, 21.668], [5.939, 1.023, 23.055], [7.085, 9.776, 23.485], [9.63, 4.309, 19.229], [9.944, 1.027, 21.472], [0.511, 4.407, 17.91], [9.889, 2.787, 23.423], [2.163, 1.025, 21.664], [7.238, 10.39, 16.496], [4.694, 8.017, 21.47], [7.416, 8.03, 21.674], [1.017, 9.322, 13.399], [0.48, 2.556, 15.388], [8.426, 9.82, 12.144], [4.686, 4.522, 21.462], [1.833, 2.779, 23.474], [3.554, 2.673, 19.816], [0.602, 0.666, 16.225], [8.566, 9.747, 19.773], [1.329, 4.431, 16.136], [9.946, 8.041, 21.479], [1.367, 7.739, 14.541], [7.41, 4.531, 21.662], [3.277, 6.274, 21.946], [7.08, 2.776, 23.474], [8.528, 6.28, 21.958], [0.689, 4.528, 23.052], [5.008, 8.525, 19.332], [4.692, 1.018, 21.467], [1.894, 6.453, 16.898], [4.642, 6.268, 23.424], [3.323, 9.721, 16.0], [3.256, 9.785, 19.82], [3.726, 6.027, 17.636], [0.219, 7.525, 16.259], [4.638, 2.775, 23.421], [-0.072, 5.69, 15.295], [4.968, 6.452, 16.046], [0.695, 8.03, 23.062], [0.69, 1.029, 23.057], [3.318, 4.273, 16.646], [3.279, 9.775, 21.951], [7.085, 6.273, 23.483], [8.523, 2.78, 21.949], [8.734, 6.122, 19.825], [9.895, 9.788, 23.443], [3.274, 2.776, 21.944], [2.184, 4.356, 14.155], [5.432, 5.174, 18.323], [8.672, 7.528, 16.882], [8.656, 7.907, 18.932], [0.619, 2.373, 19.508], [5.935, 4.524, 23.05], [9.652, 0.947, 19.361], [8.532, 9.78, 21.963], [2.164, 8.028, 21.667], [1.878, 8.48, 18.848], [10.053, 7.869, 12.602], [10.052, 9.492, 15.308], [5.724, 10.263, 18.75], [6.615, 4.32, 15.526], [2.223, 1.08, 17.323], [3.222, 0.303, 11.125], [0.128, 7.621, 18.487], [7.021, 5.921, 16.942], [2.379, 6.638, 12.112], [0.078, 3.968, 12.274], [2.626, 9.425, 12.472], [1.4, 2.548, 13.297], [8.064, 2.658, 15.978], [4.626, 4.292, 14.819], [4.712, 0.495, 16.394], [7.745, 7.153, 11.496], [5.856, 3.346, 19.478], [0.78, 5.978, 13.236], [1.515, 9.169, 16.935], [7.962, 9.421, 14.875], [3.067, 2.367, 11.868], [0.8, 10.199, 19.34]]}, "run_times": ["melt and quench of 2 cells with the learned potential PET-MAD, 64 runs (164 atoms): 2,063 to 4,478 s each on 4 vCPUs (AMD EPYC, Intel Xeon).", "r²SCAN relaxation, 128 runs (164 atoms): 134 to 1,118 s each on 16 vCPUs (AMD EPYC, Intel Xeon).", "HSE06 single point, 4 runs (164 atoms): 460 to 933 s each on 16 vCPUs (AMD EPYC, Intel Xeon)."]}